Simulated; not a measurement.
{"formula": "Hf5Sn3N", "space_group": "P6_3/mcm", "property": "Mössbauer parameters", "of": {"nucleus": "119Sn"}, "method": {"name": "r²SCAN", "program": "dft", "known_error": "In our tests its isomer shifts missed 27 measured ones by 0.12 mm/s on average, and its splittings were typically a quarter off, and too large for tin(II)."}, "notes": ["The parameters are for atoms at rest. Velocities are for the γ ray of 23.87 keV. The splitting has the sign of eQVzz, for the excited level's tabulated quadrupole moment Q of −132 mb (Stone, IAEA, INDC(NDS)-0833, 2021).", "The isomer shift is against CaSnO₃ or SnO₂, from the density at the nucleus by a straight line that is fitted to the measured shifts of 27 sites. How well it ranks similar crystals hasn't been tested.", "Spin–orbit coupling is left out, which can move the gradients at and beside Hf and Sn. In our tests it moved some heavy elements' by next to nothing, and Bi's in Bi₂Se₃ by over half."], "structure": {"cell": {"a": 8.343, "c": 5.702}, "sites": [["Hf", "4d", "1/3", "2/3", 0], ["Hf", "6g", 0.222, 0, 0.25], ["Sn", "6g", 0.5952, 0, 0.25], ["N", "2b", 0, 0, 0]], "relaxed_in": "r²SCAN", "starting_structure": "a calculated one from the Alexandria database"}, "values": {"sites": {"Sn": {"isomer_shift_mm_per_s": 1.62, "quadrupole_splitting_mm_per_s": 1.35, "Vzz_1e21_V_per_m2": -14.9, "asymmetry": 0.77, "Vzz_axis": "at right angles to c"}}}, "ground_state": {"method": "r²SCAN", "program": "dft", "energy_above_hull_meV_per_atom": 0, "magnetic_order": "none"}, "notes_on_the_results": {"notes": ["By Löwdin's projections, Sn's valence shell holds 1.25 s and 3.10 p electrons, of which the p orbital along the axis of Vzz holds 1.11 electrons, and the two across it 0.99 each on average. These counts move charge from anions to cations, so they compare only between sites with like neighbours, and to about 0.03 electron. In our tests an imbalance of under 0.2 electron followed the gradient poorly. In a few test crystals an s electron was worth about +3.6 mm/s of shift, and a p electron −0.4."]}, "run_times": {"this_property": ["r²SCAN single point with electric field gradients (18 atoms, 704 k-points): 21 s on 16 vCPUs (AMD EPYC).", "r²SCAN single point with electric field gradients (18 atoms, 324 k-points): 1.7 min on 4 vCPUs (Intel Xeon).", "r²SCAN single point (18 atoms, 324 k-points): 2.0 min on 4 vCPUs (Intel Xeon).", "Together these used 20 vCPU-minutes."]}}